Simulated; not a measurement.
{"formula": "Sr6CaZr(BO3)6", "space_group": "R-3", "property": "lattice thermal conductivity", "of": {"temperature_K": 300}, "method": {"name": "the phonons' Boltzmann equation with three-phonon, four-phonon and isotope scattering, and wave-like tunnelling between branches, on forces from r²SCAN", "program": "The DFT code, phono3py 4.13 and FourPhonon 1.3, with our own scripts for the force constants", "known_error": "In our test of r²SCAN near 300 K on 7 crystals with such strongly damped phonons, it was typically a factor of 1.4 from the measured value, and mostly too low."}, "notes": ["Sr and Ca are ordered here on sites with like surroundings, over which a real sample may mix them at random. The conductivity is the ordered model's. Scattering by disorder is left out, so the disordered alloy's may be several times lower, above all where it mixes unlike masses.", "The conductivity is a mean over directions, for the perfect lattice as it is at 0 K, whether or not that survives to this temperature.", "The force constants were fitted to the forces in 48 randomly displaced supercells, with Born charges found by perturbation theory with r²SCAN.", "The strongest bonds set the cubic forces' share, which says little of a loosely held atom.", "The carriers' medians are weighted by the heat that each mode carries, and that of the free path needn't be the product of the other two. These medians follow whichever modes still carry the heat, so more scattering can raise them.", "Branches are counted from the lowest at each wavevector.", "The phonons' mesh has 135 wavevectors, and a listed mode's share of the heat is that of all its equivalent wavevectors together. The modes nearest Γ also stand for the longer waves that the mesh misses, so their shares, and those of the lowest frequencies, depend on the mesh. The four-phonon rates are sampled at random, so the lifetime and share of a mode that is scattered mostly that way can be far off.", "Tunnelling between branches is in the conductivity, and is left out of the shares of the heat and of the medians.", "The grains' walls are taken to scatter every phonon. The values by axis within one grain have the bulk crystal's tunnelling.", "An element's sites are numbered in the order in which the structure lists them.", "Wavevectors q are in the reciprocal axes of the conventional cell.", "The remaining notes are on the crystal's structure and ground state.", "The gap in r²SCAN is typically 20 to 30% too narrow, by our tests."], "caution": "Some of these results are doubtful; see the notes after them.", "structure": {"cell": {"a": 12.298, "c": 9.349}, "sites": [["Sr", "18f", 0.0365, 0.4664, 0.3133], ["Ca", "3a", 0, 0, 0], ["Zr", "3b", 0, 0, 0.5], ["B", "18f", 0.0598, 0.1968, 0.2371], ["O", "18f", 0.006, 0.264, 0.1906], ["O", "18f", 0.0353, 0.8673, 0.1531], ["O", "18f", 0.0449, 0.1601, 0.3819]], "relaxed_in": "r²SCAN", "starting_structure": "a calculated one from the Materials Cloud three-dimensional crystals database, as copied in the data set Massive Atomic Diversity"}, "values": {"conductivity_W_per_m_K": 1.3, "conductivity_by_axis_W_per_m_K": {"a": 1.2, "b": 1.2, "c": 1.5}, "isotopically_pure_conductivity_W_per_m_K": 1.3, "conductivity_in_100_nm_grains_W_per_m_K": 1.2, "conductivity_by_axis_within_one_100_nm_grain_W_per_m_K": {"a": 1.1, "b": 1.1, "c": 1.4}, "frequency_below_which_heat_is_carried_in_100_nm_grains_cm-1": {"50%": 51, "90%": 247}, "percent_of_heat_by_the_lowest_three_branches_in_100_nm_grains": 69, "lattice_thermal_diffusivity_mm2_per_s": 0.59, "isochoric_heat_capacity_MJ_per_m3_K": 2.23, "heat_carriers": {"median_free_path_nm": 8.7, "median_speed_km_per_s": 2.7, "median_lifetime_ps": 3.5, "percent_of_heat_capacity_that_carries_half_the_heat": 0.65}, "frequency_below_which_heat_is_carried_cm-1": {"50%": 48, "90%": 231}, "percent_of_heat_by_frequency_cm-1": {"0 to 50": 51, "50 to 100": 26, "100 to 150": 7, "150 to 200": 5, "200 to 250": 4, "250 to 300": 4, "over 300": 4}, "percent_of_heat_by_branch": {"1": 33, "2": 32, "3": 8, "4": 0, "5": 1, "6": 1, "7 to 96": 25}, "modes_that_carry_the_most_heat": [{"branch": 2, "at": "q = (1/3, 0, 0)", "equivalent_wavevectors": 6, "frequency_cm-1": 36, "speed_km_per_s": 3.4, "lifetime_ps": 7.2, "percent_of_heat": 8.9}, {"branch": 1, "at": "q = (1/3, 0, 0)", "equivalent_wavevectors": 6, "frequency_cm-1": 29, "speed_km_per_s": 2.7, "lifetime_ps": 9.2, "percent_of_heat": 7.4}, {"branch": 1, "at": "q = (0, 1/3, 1/5)", "equivalent_wavevectors": 6, "frequency_cm-1": 36, "speed_km_per_s": 2.8, "lifetime_ps": 9.1, "percent_of_heat": 6.3}, {"branch": 2, "at": "q = (0, 1/3, 1/5)", "equivalent_wavevectors": 6, "frequency_cm-1": 39, "speed_km_per_s": 2.9, "lifetime_ps": 8.1, "percent_of_heat": 5.9}, {"branch": 2, "at": "q = (1/3, 0, 1/5)", "equivalent_wavevectors": 6, "frequency_cm-1": 40, "speed_km_per_s": 3.0, "lifetime_ps": 5.6, "percent_of_heat": 4.3}, {"branch": 1, "at": "q = (1/3, 0, 1/5)", "equivalent_wavevectors": 6, "frequency_cm-1": 39, "speed_km_per_s": 3.1, "lifetime_ps": 5.1, "percent_of_heat": 4.1}, {"branch": 3, "at": "q = (1/3, 0, 0)", "equivalent_wavevectors": 6, "frequency_cm-1": 51, "speed_km_per_s": 4.2, "lifetime_ps": 1.9, "percent_of_heat": 3.6}, {"branch": 2, "at": "q = (0, 0, 1/5)", "equivalent_wavevectors": 2, "frequency_cm-1": 23, "speed_km_per_s": 3.2, "lifetime_ps": 15, "percent_of_heat": 3.6}], "heat_capacity_weighted_anharmonic_linewidth_percent_of_frequency": 4.1, "cubic_forces_at_classical_thermal_displacements_percent_of_harmonic": 14, "four_phonon_percent_of_heat_carrying_phonons_scattering": 15, "tunnelling_percent_of_conductivity": 36}, "ground_state": {"method": "r²SCAN", "program": "dft", "energy_above_hull_meV_per_atom": 0, "magnetic_order": "none"}, "notes_on_the_results": {"notes": ["The conductivity would be 13% higher without four-phonon scattering, and unchanged in the relaxation-time approximation.", "Our own correction for the longest sound waves, which phono3py's mesh samples poorly, gives 13% of the conductivity.", "Tunnelling isn't calculated again for the mean values without four-phonon scattering, with one isotope of each element and in grains, but is held at 0.48 W/(m K).", "By the fitted force constants, the lowest optical mode at Γ is 82 cm⁻¹, with 70% of its kinetic energy on Sr and 28% on O (17% on O1); and the lowest mode of the waves that double the cell, at q = (1/2, 0, 1/2), is 57 cm⁻¹, with 64% of its kinetic energy on Sr, 20% on O and 12% on Zr.", "At 300 K its phonons are strongly damped. Heat then also shifts their frequencies, which is left out, and can change the value by a third or more.", "A separate calculation of its harmonic spectrum, by frozen waves, found no imaginary mode at its own wavevectors."]}, "run_times": {"this_property": ["Drawing of randomly displaced supercells: 4 s on 4 vCPUs (AMD EPYC).", "r²SCAN single point, 50 runs: from 10 s (96 atoms, 4 k-points) to 67 s (160 atoms, 2×2×2 k-mesh) on 16 vCPUs (AMD EPYC), summing to 16 min.", "r²SCAN single point, 2 runs (96 atoms, 2 k-points): 21 to 23 s each on 4 vCPUs (AMD EPYC).", "r²SCAN DFPT permittivity and Born charges with their ground state (32 atoms, 3×3×3 k-mesh, further k-points of its own for the field's response): 20 s on 16 vCPUs (AMD EPYC).", "phono3py and FourPhonon, phonon Boltzmann transport with three-phonon scattering and randomly sampled four-phonon processes, after a fit of force constants to given forces (32 atoms, 135 three-phonon q-points): 4.7 min on 16 vCPUs (Intel Xeon).", "Together these used 5.8 vCPU-hours."]}}